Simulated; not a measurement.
{"material": "amorphous SiO₂/largely crystalline HfO₂ with an oxide layer of 75% Sr and 25% Nb", "family": "dipole layers between amorphous silica and largely crystalline hafnia", "design": {"dopant": "Nb", "codopant": "Sr", "share": 75}, "added_cations_1e14_per_cm2": {"Nb": 1.81, "Sr": 5.44}, "method": "Learned potentials made this structure. NEP89 quenched the two films, and PET-MAD relaxed them, and then, with every mass set to 25 u, melted the middle of the stack at 5000 K, held it at 3200 K for 4.5 ps, cooled it to 1400 K in 9 ps and then to 100 K, and relaxed it. r²SCAN at 500 eV (PAW, Γ point, dipole correction) then relaxed it for up to 12 steps, towards 0.12 eV/Å. Atoms tagged 0 stayed where the potentials put them, and those tagged 2 moved as one body. The undoped stacks' and crystalline oxides' values were calculated beforehand in the DFT code, with the same PAW files. A threshold shift is the vacuum step of a blank, which is the same stack with a layer of HfO₂, less this stack's.", "check_against_measurements": "This method missed its check: for six elements, differences between mean shifts were 0.32 V off, where 0.25 was allowed and predicting no change gives 0.44. That supports a large change's direction, and not its size. The other quantities are unchecked. No measured shift was compared for Nb. Measured with Sr alone, in other stacks: the most negative of five caps of unknown dose (Kirsch et al., Applied Physics Letters, 2008), whose shifts were 0.25 to 0.6 V in size (Sivasubramani et al., VLSI Symposium 2007).", "limits": "There is no silicon channel, gate metal or fixed charge, and the layer was put at the interface by hand. The potentials have no explicit long-range electrostatics. PET-MAD's energies favour large dipoles more than r²SCAN's do, so it probably exaggerates differences between layers. The slab's free faces can set its gap. The melt's height is fixed by an assumed volume for each oxide, which the added thickness mostly repeats.", "note": "This is one small glass. Its step scatters from glass to glass by 0.6 to 1.2 V, depending on the layer, so only the mean of many is a prediction. A state's shares are as the DFT code divides it among the atoms, and another division would give other shares.", "zero_of_the_shifts": "The blank only adds HfO₂ to HfO₂, which should shift nothing, yet its vacuum step lies 0.26 ± 0.05 V from that of the stack with no layer, for an unknown cause. So the zero of these shifts is unsure by about that much, and those from the blank were mostly more negative than the measured ones.", "threshold_shift_of_all_cells_V": {"mean": -0.974, "standard_error": 0.083, "cells": 128, "mean_from_the_stack_with_no_layer": -0.709}, "r2SCAN": {"vacuum_step_hafnia_less_silica_eV": -1.029, "slab_gap_eV": 3.297, "highest_filled_state_shares": {"O": 0.95, "Si": 0.03, "Hf": 0.0, "Nb": 0.0, "Sr": 0.02}, "lowest_empty_state_shares": {"O": 0.35, "Si": 0.02, "Hf": 0.05, "Nb": 0.57, "Sr": 0.01}, "threshold_shift_V": 0.079, "largest_force_left_eV_per_angstrom": 0.073, "dopants": {"Nb": {"effective_coordination_number": 4.52, "oxygen_bond_angstrom": 1.914, "share_of_its_oxygens_on_Si": 0.2, "share_of_its_oxygens_on_Hf": 0.7}, "Sr": {"effective_coordination_number": 5.6, "oxygen_bond_angstrom": 2.551, "share_of_its_oxygens_on_Si": 0.56, "share_of_its_oxygens_on_Hf": 0.52}}, "Si_O_Si_bridges": 42, "oxygens_on_one_Si": 13, "O_O_bonds": 0}, "structure_from_the_learned_potentials": {"cell_angstrom": [10.5, 10.5, 29.0], "elements": "O O O O Si O O Si O O O Si O O Si O O Si O O O O O O O O O O Si O Si O Si O O Si O Si O O O O Si O Si O O Si O O Si Si Si O O Si O O O O O Si Si O Si Si O Si Si Si O O O O O O O O O O Hf Hf Hf Hf Hf O Hf O O Hf Hf O O O O O O O O Hf O O O Hf Hf O Hf O O Hf Hf O Hf O O Hf O O O O O O Hf O O Hf Hf Hf O O Hf Hf Hf O Hf O O O O O O O O O O O O Nb O Sr Sr O O O Sr O Nb O Sr Sr Sr O O", "tags": "0100001010110000100011001011011001110111011010101010100011111110001101102121212122212111221212222211221212211112222121111221121121112222111112211111111111111111111", "positions_angstrom": [[1.927, 1.31, 7.526], [6.249, 6.702, 11.307], [3.949, 4.829, 5.755], [0.362, 1.265, 5.406], [1.901, 1.433, 5.894], [4.692, 8.739, 5.271], [2.744, 1.785, 15.051], [2.369, 4.428, 5.885], [3.514, 0.417, 10.765], [0.579, 6.617, 7.329], [2.04, 1.958, 12.571], [2.192, 0.905, 13.804], [9.398, 4.539, 7.106], [5.057, 4.369, 7.956], [8.849, 8.543, 5.951], [2.846, 0.21, 5.379], [9.934, 10.139, 11.956], [0.757, 1.27, 8.643], [10.086, 7.746, 5.23], [2.122, 8.178, 5.75], [9.625, 3.315, 11.464], [8.529, 5.838, 11.836], [7.41, 8.107, 5.318], [7.438, 3.297, 8.332], [5.048, 2.521, 9.713], [5.612, 6.641, 6.565], [4.95, 8.09, 9.581], [1.822, 8.959, 11.414], [5.364, 5.053, 6.525], [1.606, 4.278, 11.4], [4.991, 1.052, 10.409], [6.166, 9.104, 7.389], [8.04, 3.655, 6.854], [3.959, 4.031, 12.643], [0.059, 4.996, 9.439], [8.592, 7.98, 9.123], [9.86, 1.13, 7.838], [0.327, 3.784, 10.522], [5.965, 0.934, 11.659], [0.789, 2.561, 9.56], [2.357, 2.89, 5.332], [7.362, 8.783, 9.841], [7.446, 5.751, 10.63], [6.804, 4.389, 6.044], [7.924, 1.488, 15.396], [1.598, 4.3, 7.341], [1.715, 4.062, 14.001], [5.981, 8.136, 6.082], [4.565, 8.661, 11.891], [1.528, 5.65, 5.13], [3.257, 9.663, 11.756], [9.491, 1.085, 6.251], [6.0, 3.635, 9.062], [8.904, 10.156, 5.799], [3.611, 9.394, 7.577], [0.962, 7.053, 5.812], [8.328, 1.076, 13.789], [9.941, 8.3, 10.018], [8.09, 6.413, 9.301], [0.765, 10.494, 9.633], [6.624, 4.41, 10.356], [6.028, 8.31, 10.868], [1.916, 3.199, 15.425], [8.875, 8.168, 7.525], [4.966, 9.235, 8.468], [0.256, 5.11, 7.844], [0.833, 0.225, 18.126], [2.455, 3.571, 12.597], [3.306, 9.262, 5.978], [0.345, 9.447, 10.798], [5.424, 0.119, 9.161], [8.444, 2.309, 6.031], [2.59, 6.719, 23.807], [1.338, 3.176, 18.686], [2.586, 1.47, 23.81], [3.271, 10.266, 13.305], [6.088, 9.159, 23.866], [1.154, 6.11, 17.817], [4.335, 1.509, 21.856], [4.476, 0.545, 18.218], [9.589, 5.348, 22.336], [4.338, 2.763, 23.44], [0.839, 8.011, 23.438], [8.195, 7.184, 16.023], [7.837, 8.012, 23.438], [2.244, 8.572, 16.8], [0.937, 6.935, 19.783], [2.171, 8.467, 19.666], [7.837, 1.512, 21.855], [0.838, 2.761, 23.439], [0.684, 1.614, 19.704], [2.589, 9.16, 23.87], [9.092, 0.453, 16.003], [0.84, 4.233, 22.05], [0.834, 1.511, 21.854], [2.588, 3.911, 23.868], [9.587, 6.716, 23.808], [7.835, 6.762, 21.853], [4.236, 5.877, 17.424], [9.587, 9.909, 14.148], [6.086, 6.718, 23.808], [9.588, 3.907, 23.861], [0.906, 0.094, 14.27], [2.59, 0.098, 22.341], [9.478, 9.854, 17.758], [6.088, 1.47, 23.81], [6.088, 5.348, 22.337], [7.881, 5.997, 17.698], [9.607, 0.261, 20.186], [8.183, 7.073, 19.35], [4.597, 1.753, 19.788], [7.838, 9.485, 22.05], [6.088, 0.098, 22.34], [9.589, 9.156, 23.861], [6.089, 3.91, 23.865], [7.915, 1.631, 19.818], [4.336, 6.76, 21.851], [9.812, 5.987, 15.659], [6.56, 8.104, 19.792], [2.36, 5.533, 20.155], [9.983, 8.562, 16.097], [4.338, 4.233, 22.05], [4.338, 8.01, 23.438], [8.06, 3.055, 15.747], [4.071, 3.431, 18.998], [7.838, 2.763, 23.438], [6.179, 9.561, 18.561], [2.683, 4.586, 18.353], [4.338, 9.483, 22.051], [2.624, 0.723, 20.084], [0.941, 7.094, 16.086], [2.724, 9.808, 18.404], [9.59, 0.098, 22.338], [0.842, 9.484, 22.051], [2.588, 5.348, 22.338], [7.838, 4.234, 22.049], [6.108, 0.289, 20.261], [9.618, 5.814, 20.151], [6.39, 2.674, 19.174], [9.459, 2.762, 19.521], [7.45, 6.211, 14.31], [9.588, 1.466, 23.811], [0.837, 6.759, 21.853], [5.235, 7.698, 15.204], [9.841, 8.156, 18.952], [6.4, 1.058, 15.701], [9.824, 7.895, 13.319], [8.096, 7.402, 12.994], [7.805, 0.387, 18.256], [5.506, 3.099, 16.818], [4.426, 6.22, 13.234], [7.842, 8.734, 14.6], [7.019, 8.81, 12.202], [0.405, 3.054, 15.859], [8.302, 1.301, 11.225], [2.962, 3.909, 16.406], [3.96, 7.401, 16.47], [2.633, 6.707, 15.114], [9.57, 4.048, 13.937], [9.648, 4.145, 17.575], [5.786, 10.11, 13.895], [7.694, 8.559, 17.491], [4.506, 8.64, 17.862]]}, "structure_after_r2SCAN": {"cell_angstrom": [10.5, 10.5, 29.0], "elements": "O O O O Si O O Si O O O Si O O Si O O Si O O O O O O O O O O Si O Si O Si O O Si O Si O O O O Si O Si O O Si O O Si Si Si O O Si O O O O O Si Si O Si Si O Si Si Si O O O O O O O O O O Hf Hf Hf Hf Hf O Hf O O Hf Hf O O O O O O O O Hf O O O Hf Hf O Hf O O Hf Hf O Hf O O Hf O O O O O O Hf O O Hf Hf Hf O O Hf Hf Hf O Hf O O O O O O O O O O O O Nb O Sr Sr O O O Sr O Nb O Sr Sr Sr O O", "tags": "0100001010110000100011001011011001110111011010101010100011111110001101102121212122212111221212222211221212211112222121111221121121112222111112211111111111111111111", "positions_angstrom": [[1.927, 1.31, 7.526], [6.286, 6.812, 11.362], [3.949, 4.829, 5.755], [0.362, 1.265, 5.406], [1.901, 1.433, 5.894], [4.692, 8.739, 5.271], [2.773, 1.97, 15.024], [2.369, 4.428, 5.885], [3.462, 0.534, 10.738], [0.579, 6.617, 7.329], [2.097, 2.108, 12.541], [2.222, 1.072, 13.789], [9.398, 4.539, 7.106], [5.057, 4.369, 7.956], [8.849, 8.543, 5.951], [2.846, 0.21, 5.379], [9.909, 10.317, 11.849], [0.757, 1.27, 8.643], [10.086, 7.746, 5.23], [2.122, 8.178, 5.75], [9.679, 3.452, 11.494], [8.488, 5.903, 11.927], [7.41, 8.107, 5.318], [7.438, 3.297, 8.332], [5.056, 2.546, 9.659], [5.612, 6.641, 6.565], [4.985, 8.057, 9.547], [1.784, 9.056, 11.466], [5.364, 5.053, 6.525], [1.685, 4.358, 11.305], [4.963, 1.109, 10.397], [6.166, 9.104, 7.389], [8.04, 3.655, 6.854], [4.082, 4.142, 12.444], [0.066, 5.025, 9.429], [8.6, 8.01, 9.132], [9.86, 1.13, 7.838], [0.369, 3.833, 10.511], [5.938, 1.055, 11.641], [0.737, 2.55, 9.581], [2.357, 2.89, 5.332], [7.375, 8.821, 9.837], [7.45, 5.809, 10.688], [6.804, 4.389, 6.044], [7.999, 1.791, 15.251], [1.598, 4.3, 7.341], [1.935, 4.29, 13.902], [5.981, 8.136, 6.082], [4.514, 8.777, 11.792], [1.528, 5.65, 5.13], [3.221, 9.79, 11.746], [9.491, 1.085, 6.251], [6.012, 3.676, 9.067], [8.904, 10.156, 5.799], [3.611, 9.394, 7.577], [0.962, 7.053, 5.812], [8.326, 1.305, 13.655], [9.947, 8.345, 10.022], [8.109, 6.447, 9.352], [0.835, 10.466, 9.568], [6.622, 4.476, 10.356], [6.018, 8.402, 10.847], [2.064, 3.461, 15.36], [8.875, 8.168, 7.525], [4.966, 9.235, 8.468], [0.256, 5.11, 7.844], [0.99, 0.679, 17.965], [2.578, 3.688, 12.493], [3.306, 9.262, 5.978], [0.332, 9.517, 10.776], [5.407, 0.095, 9.213], [8.444, 2.309, 6.031], [2.772, 7.248, 23.662], [1.522, 3.64, 18.576], [2.768, 1.998, 23.665], [3.284, 10.412, 13.283], [6.27, 9.688, 23.721], [1.312, 6.54, 17.7], [4.517, 2.038, 21.711], [4.611, 1.016, 18.056], [9.771, 5.876, 22.191], [4.521, 3.291, 23.295], [1.022, 8.54, 23.293], [8.336, 7.527, 15.99], [8.019, 8.54, 23.292], [2.36, 8.999, 16.621], [1.114, 7.402, 19.645], [2.357, 8.932, 19.467], [8.02, 2.04, 21.71], [1.021, 3.29, 23.294], [0.864, 2.062, 19.559], [2.771, 9.688, 23.724], [9.186, 0.786, 15.846], [1.022, 4.762, 21.905], [1.016, 2.039, 21.709], [2.771, 4.439, 23.722], [9.769, 7.244, 23.663], [8.018, 7.29, 21.708], [4.351, 6.303, 17.193], [9.574, 10.137, 14.016], [6.269, 7.247, 23.663], [9.771, 4.436, 23.716], [0.918, 0.267, 14.187], [2.773, 0.626, 22.196], [9.635, 10.291, 17.623], [6.27, 1.998, 23.665], [6.27, 5.877, 22.192], [8.036, 6.402, 17.684], [9.784, 0.731, 20.046], [8.332, 7.555, 19.28], [4.75, 2.211, 19.635], [8.02, 10.013, 21.905], [6.27, 0.627, 22.195], [9.771, 9.684, 23.716], [6.271, 4.438, 23.72], [8.077, 2.088, 19.666], [4.518, 7.288, 21.706], [9.945, 6.326, 15.603], [6.678, 8.588, 19.674], [2.551, 6.02, 20.006], [10.064, 8.923, 15.977], [4.52, 4.761, 21.905], [4.52, 8.539, 23.293], [8.166, 3.364, 15.56], [4.274, 3.936, 18.921], [8.021, 3.291, 23.293], [6.327, 10.006, 18.407], [2.872, 5.038, 18.224], [4.52, 10.011, 21.906], [2.798, 1.177, 19.937], [1.035, 7.493, 15.973], [2.875, 10.266, 18.199], [9.772, 0.626, 22.193], [1.024, 10.013, 21.906], [2.771, 5.876, 22.192], [8.02, 4.763, 21.904], [6.267, 0.78, 20.109], [9.8, 6.3, 20.038], [6.572, 3.105, 18.962], [9.634, 3.202, 19.385], [7.483, 6.468, 14.415], [9.771, 1.994, 23.666], [1.02, 7.287, 21.708], [5.188, 8.047, 14.87], [10.004, 8.611, 18.827], [6.495, 1.36, 15.633], [9.744, 8.077, 13.215], [8.0, 7.566, 12.984], [7.974, 0.805, 18.13], [5.677, 3.478, 16.672], [4.168, 6.424, 13.069], [7.856, 9.003, 14.541], [6.931, 8.977, 12.185], [0.544, 3.404, 15.787], [8.276, 1.525, 11.176], [3.148, 4.165, 16.31], [4.044, 7.834, 16.252], [2.656, 7.06, 14.955], [9.703, 4.379, 13.865], [9.819, 4.576, 17.478], [5.803, 10.387, 13.855], [7.842, 8.961, 17.407], [4.686, 9.111, 17.576]]}, "run_times": ["melt and quench of 2 cells with the learned potential PET-MAD, 64 runs (163 atoms): 3,030 to 8,620 s each on 4 vCPUs (AMD EPYC, Intel Xeon).", "r²SCAN relaxation, 128 runs (163 atoms): 146 to 1,236 s each on 16 vCPUs (AMD EPYC, Intel Xeon).", "HSE06 single point, 4 runs (163 atoms): 432 to 804 s each on 16 vCPUs (AMD EPYC)."]}